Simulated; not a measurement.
{"conductor": "NiAl (CsCl type)", "space_group": "Pm-3m (221)", "shape": "a free-standing (111) film with both faces ending in Al", "atoms_in_the_bare_cut's_repeat": "Al19Ni18", "nominal_thickness_nm_at_r²SCAN's_lattice": 3.06, "series": ["The (111) films of NiAl (CsCl type) with both faces ending in Al", "Conductors' bare films of about 3 nm in thickness"], "about": "The ballistic conductance counts the channels that are open along the current, with the atoms at rest. It's the most that this perfect periodic structure could pass, with ideal contacts, and isn't a resistivity: a real line conducts far less once it's longer than a mean free path, and roughness can scatter its surface's states most.", "method": "Plane-wave PAW DFT in VASP, in r²SCAN, PBEsol and RPBE, at 450 eV, with the datasets Al and Ni, about 15 Å of vacuum and no dipole correction. The structure is r²SCAN's, and in PBEsol and RPBE it's scaled evenly to that method's own bulk volume, without being relaxed again. The self-consistent run, which gives the work function, has a Gaussian smearing of 0.06 eV, and k-points that span 60 Å or more. In its fixed potential we took the bands and their slopes at 61 k-points in r²SCAN. Our own script then continued each level linearly across its cell of that mesh, found the chemical potential at 300 K, and averaged the number of open channels over the electrons' energies. The bulk's values are calculated likewise, along the same direction. The nominal thickness is that of a layer that holds the conductor's atoms at the bulk's mean volume for an atom. The excess energy is at 0 K, over as much of the bulk crystal as its atoms make, with the rest as Al metal. That is a lower bound, as the conductor may form a richer compound before it can stand beside that element. 1 fΩ m² is 10⁻¹⁵ Ω m², and one quantum is 77.5 µS.", "structure_found_by": "It's a flat cut through the crystal. It keeps r²SCAN's bulk lattice along its plane, in the shortest repeat. PBEsol relaxed all its atoms, both as cut and from a shaken start with no symmetry. The shaken one ended no lower, to within 10 meV, so r²SCAN then relaxed the other. Longer repeats and other packings weren't searched, so it needn't be the lowest form, and a real film might reconstruct or break up. r²SCAN's relaxation has 0.1 eV of smearing, and k-points that span 40 Å or more. With those it also tried a start with parallel moments and one with mixed signs. No moment of 0.1 μB stayed that lowers the cell by 3 meV, so the final runs start with no spin.", "tests": "Our sums gave free electrons' exact conductance within 1% in one, two and three dimensions, but they can miscount at a node or a small gap, usually upwards, unless the mesh there is very fine. Several metals' bulk conductances are within about 1% of those that a second code, our DFT code, gave by another method, and CoSi's and CuAl2's within 3%. A finer mesh moved most tested bulks' by at most about 1%. In seven films, of Cu, Ru, Mo, NiAl, MoP, CoSi and NbAs, a cutoff of 600 eV, 5 Å more vacuum, denser k-points or a finer mesh for the bands moved r²SCAN's conductance by at most 1.1%, its excess energy by 0.4% and its work function by 0.03 eV (0.7%). ", "lab_check": "The conductance hasn't been checked against measurements. The work functions missed our check, on 24 clean faces of ten elements, in films of 1.5 nm or more, against Derry, Kern and Worth's recommended values (as arXiv:1902.07811 quotes them). On average r²SCAN's were 0.28 eV (5.9%) off, PBEsol's 0.20 eV (4.2%) and RPBE's 0.41 eV (8.7%), mostly too low, where our mark was 5%. Their changes between faces were 38 to 43% off, against a mark of 35%, though about 89% had the right sign.", "results": {"r²SCAN": {"ballistic_conductance_along": {"[10-1]": {"in_quanta_of_2e2_over_h_per_nm_of_width": 28.1, "per_area_of_the_cross_section_per_fOhm_m2": 0.712, "the_bulk's_per_fOhm_m2": 1.03, "over_the_bulk's": 0.692, "quanta_with_the_chemical_potential_shifted_by_eV": {"-0.2": 28.1, "-0.1": 26.4, "+0.1": 28.0, "+0.2": 26.7}, "conductivity_over_the_bulk's_if_all_states_had_one_lifetime": 0.595}, "[1-21]": {"in_quanta_of_2e2_over_h_per_nm_of_width": 28.0, "per_area_of_the_cross_section_per_fOhm_m2": 0.711, "the_bulk's_per_fOhm_m2": 1.05, "over_the_bulk's": 0.679, "quanta_with_the_chemical_potential_shifted_by_eV": {"-0.2": 28.2, "-0.1": 26.5, "+0.1": 28.0, "+0.2": 26.8}, "conductivity_over_the_bulk's_if_all_states_had_one_lifetime": 0.595}}, "density_of_states_at_the_chemical_potential_per_eV_and_atom_of_the_conductor": 0.467, "the_bulk's_density_of_states": 0.391, "work_function_eV": 4.37, "excess_energy_eV_per_atom": 0.078, "excess_energy_per_nominal_surface_J_m2": 1.63}, "PBEsol": {"lengths_scaled_by": 1.0003, "ballistic_conductance_along": {"[10-1]": {"in_quanta_of_2e2_over_h_per_nm_of_width": 28.2, "per_area_of_the_cross_section_per_fOhm_m2": 0.716, "the_bulk's_per_fOhm_m2": 1.03, "over_the_bulk's": 0.694, "quanta_with_the_chemical_potential_shifted_by_eV": {"-0.2": 29.0, "-0.1": 26.8, "+0.1": 27.8, "+0.2": 27.1}, "conductivity_over_the_bulk's_if_all_states_had_one_lifetime": 0.598}, "[1-21]": {"in_quanta_of_2e2_over_h_per_nm_of_width": 28.3, "per_area_of_the_cross_section_per_fOhm_m2": 0.717, "the_bulk's_per_fOhm_m2": 1.05, "over_the_bulk's": 0.683, "quanta_with_the_chemical_potential_shifted_by_eV": {"-0.2": 29.2, "-0.1": 27.0, "+0.1": 28.0, "+0.2": 27.3}, "conductivity_over_the_bulk's_if_all_states_had_one_lifetime": 0.598}}, "density_of_states_at_the_chemical_potential_per_eV_and_atom_of_the_conductor": 0.466, "the_bulk's_density_of_states": 0.401, "work_function_eV": 4.35, "excess_energy_eV_per_atom": 0.079, "excess_energy_per_nominal_surface_J_m2": 1.66}, "RPBE": {"lengths_scaled_by": 1.0186, "ballistic_conductance_along": {"[10-1]": {"in_quanta_of_2e2_over_h_per_nm_of_width": 28.6, "per_area_of_the_cross_section_per_fOhm_m2": 0.711, "the_bulk's_per_fOhm_m2": 0.997, "over_the_bulk's": 0.713, "quanta_with_the_chemical_potential_shifted_by_eV": {"-0.2": 28.1, "-0.1": 27.8, "+0.1": 25.7, "+0.2": 28.2}, "conductivity_over_the_bulk's_if_all_states_had_one_lifetime": 0.599}, "[1-21]": {"in_quanta_of_2e2_over_h_per_nm_of_width": 28.8, "per_area_of_the_cross_section_per_fOhm_m2": 0.716, "the_bulk's_per_fOhm_m2": 1.01, "over_the_bulk's": 0.706, "quanta_with_the_chemical_potential_shifted_by_eV": {"-0.2": 28.7, "-0.1": 28.0, "+0.1": 26.1, "+0.2": 28.6}, "conductivity_over_the_bulk's_if_all_states_had_one_lifetime": 0.599}}, "density_of_states_at_the_chemical_potential_per_eV_and_atom_of_the_conductor": 0.48, "the_bulk's_density_of_states": 0.425, "work_function_eV": 4.25, "excess_energy_eV_per_atom": 0.068, "excess_energy_per_nominal_surface_J_m2": 1.37}}, "agreement_on_the_conductance_per_area": {"[10-1]": {"range_across_methods_as_percent_of_their_mean": 1, "it_is": "below the bulk's in every method"}, "[1-21]": {"range_across_methods_as_percent_of_their_mean": 1, "it_is": "below the bulk's in every method"}}, "inside_the_film": {"about": "In r²SCAN. The shares of the conductance along [10-1] weigh each state by its projections on the atoms' spheres, which favour d orbitals.", "layers": 37, "spacings_of_the_top_layers_in_the_bulk_and_here_A": [[0.826, 0.837], [0.826, 0.676], [0.826, 0.919]], "percent_of_the_conductance_by_layer_from_the_top": [["Al", 0.7], ["Ni", 3.8], ["Al", 0.5], ["Ni", 5.4], ["Al", 0.4], ["Ni", 5.6], ["Al", 0.5], ["Ni", 4.9], ["Al", 0.5], ["Ni", 4.9], ["Al", 0.5], ["Ni", 5.4], ["Al", 0.5], ["Ni", 5.1], ["Al", 0.5], ["Ni", 4.9], ["Al", 0.5], ["Ni", 5.4], ["Al", 0.5], ["Ni", 5.4], ["Al", 0.5], ["Ni", 4.9], ["Al", 0.5], ["Ni", 5.1], ["Al", 0.5], ["Ni", 5.4], ["Al", 0.5], ["Ni", 4.9], ["Al", 0.5], ["Ni", 4.9], ["Al", 0.5], ["Ni", 5.6], ["Al", 0.4], ["Ni", 5.4], ["Al", 0.5], ["Ni", 3.8], ["Al", 0.7]], "surface_states": {"about": "States with over three quarters of their weight within 5 Å of the outermost atoms. We haven't tested which of them are topological.", "percent_of_the_conductance": 0, "percent_of_the_atoms_that_lie_there": 38}}, "structure_in_r²SCAN": {"repeat_A": [[4.0469, 0.0, 0.0], [2.0235, 3.5047, 0.0]], "currents'_directions": {"[10-1]": [1.0, 0.0, 0.0], "[1-21]": [0.0, -1.0, 0.0]}, "atoms_A": [["Al", 0.0, 0.0, 7.533], ["Ni", 2.023, 1.168, 8.37], ["Al", 4.047, 2.336, 9.046], ["Ni", 0.0, 0.0, 9.965], ["Al", 2.023, 1.168, 10.788], ["Ni", 4.047, 2.336, 11.589], ["Al", 0.0, 0.0, 12.434], ["Ni", 2.023, 1.168, 13.274], ["Al", 4.047, 2.336, 14.079], ["Ni", 0.0, 0.0, 14.908], ["Al", 2.023, 1.168, 15.746], ["Ni", 4.047, 2.336, 16.557], ["Al", 0.0, 0.0, 17.391], ["Ni", 2.023, 1.168, 18.219], ["Al", 4.047, 2.336, 19.042], ["Ni", 0.0, 0.0, 19.876], ["Al", 2.023, 1.168, 20.696], ["Ni", 4.047, 2.336, 21.522], ["Al", 0.0, 0.0, 22.35], ["Ni", 2.023, 1.168, 23.178], ["Al", 4.047, 2.336, 24.004], ["Ni", 0.0, 0.0, 24.824], ["Al", 2.023, 1.168, 25.658], ["Ni", 4.047, 2.336, 26.481], ["Al", 0.0, 0.0, 27.309], ["Ni", 2.023, 1.168, 28.143], ["Al", 4.047, 2.336, 28.954], ["Ni", 0.0, 0.0, 29.792], ["Al", 2.023, 1.168, 30.621], ["Ni", 4.047, 2.336, 31.426], ["Al", 0.0, 0.0, 32.266], ["Ni", 2.023, 1.168, 33.111], ["Al", 4.047, 2.336, 33.912], ["Ni", 0.0, 0.0, 34.735], ["Al", 2.023, 1.168, 35.654], ["Ni", 4.047, 2.336, 36.33], ["Al", 0.0, 0.0, 37.167]]}, "run_times": ["r²SCAN relaxation of a bulk crystal, in VASP, 4 runs (1 to 2 atoms): 11 to 28 s each on 16 vCPUs (AMD EPYC).", "r²SCAN bands of a bulk crystal, in VASP (2 atoms): 209 s on 16 vCPUs (AMD EPYC).", "PBEsol relaxation of a bulk crystal, in VASP, 4 runs (1 to 2 atoms): 6 to 8 s each on 16 vCPUs (AMD EPYC).", "PBEsol bands of a bulk crystal, in VASP (2 atoms): 84 s on 16 vCPUs (AMD EPYC).", "RPBE relaxation of a bulk crystal, in VASP, 4 runs (1 to 2 atoms): 6 to 10 s each on 16 vCPUs (AMD EPYC).", "RPBE bands of a bulk crystal, in VASP (2 atoms): 85 s on 16 vCPUs (AMD EPYC).", "PBEsol relaxation of a film, in VASP, 2 runs (37 atoms): 257 to 1,952 s each on 32 vCPUs (Intel Xeon).", "r²SCAN relaxation of a film, in VASP (37 atoms): 959 s on 32 vCPUs (AMD EPYC).", "r²SCAN single point of a film, in VASP, 2 runs (37 atoms): 1,517 to 2,615 s each on 32 vCPUs (AMD EPYC, Intel Xeon).", "r²SCAN bands of a film, in VASP (37 atoms): 3,024 s on 32 vCPUs (AMD EPYC).", "r²SCAN single point of a bulk crystal, in VASP, 2 runs (1 to 2 atoms): 20 to 50 s each on 16 vCPUs (AMD EPYC, Intel Xeon).", "PBEsol bands of a film, in VASP (37 atoms): 1,496 s on 32 vCPUs (Intel Xeon).", "PBEsol single point of a bulk crystal, in VASP, 2 runs (1 to 2 atoms): 5 to 26 s each on 16 vCPUs (AMD EPYC, Intel Xeon).", "RPBE bands of a film, in VASP (37 atoms): 1,319 s on 32 vCPUs (Intel Xeon).", "RPBE single point of a bulk crystal, in VASP, 2 runs (1 to 2 atoms): 25 to 37 s each on 16 vCPUs (AMD EPYC, Intel Xeon)."]}